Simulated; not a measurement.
{"formula": "Tl2PtS2", "space_group": "Pbam", "property": "spin–orbit splittings at the band edges", "method": {"name": "r²SCAN with spin–orbit coupling", "program": "dft", "known_error": "In our tests on 11 semiconductors with no atom heavier than tellurium, r²SCAN's split-off energies were typically 5% under the measured ones (in Carrier and Wei, arXiv:cond-mat/0403409), while its gaps are usually too narrow, and its spin splittings have had only one test against measurement (Sakano et al., arXiv:1205.3005)."}, "notes": ["The bands, and so the gap, were made self-consistent with spin–orbit coupling, with no atom moved.", "The remaining notes are on the crystal's structure and ground state.", "With spin–orbit coupling a gap in r²SCAN is usually too narrow, so it needn't be nearer the real one than the gap without."], "caution": "The crystal's structure or ground state is in some doubt; see the notes after the results.", "values": {"r²SCAN_gap_without_the_coupling_eV": 0.12, "r²SCAN_gap_with_the_coupling_eV": 0.0}, "structure": {"cell": {"a": 6.107, "b": 11.181, "c": 3.562}, "sites": [["Tl", "4g", 0.0982, 0.344, 0], ["Pt", "2a", 0, 0, 0], ["S", "4h", 0.1652, 0.1062, 0.5]], "relaxed_in": "r²SCAN", "starting_structure": "a calculated one from the Alexandria database"}, "ground_state": {"method": "r²SCAN", "program": "dft", "energy_above_hull_meV_per_atom": 29, "magnetic_order": "none"}, "notes_on_the_results": {"notes": ["With the coupling any gap is under 0.05 eV in this functional, so there are no band edges to tell of.", "HSE06 with the coupling keeps a gap, of 0.33 eV.", "The remaining notes are on the crystal's structure and ground state.", "Without spin–orbit coupling, a narrow gap in r²SCAN of a compound of Sb, Te, Hg or Tl can be too wide as well as too narrow."]}, "run_times": {"this_property": ["r²SCAN+SOC single point with band energies (10 atoms, 64 k-points, with a search for the band edges over many further k-points): 9 s on 16 vCPUs (Intel Xeon)."]}}